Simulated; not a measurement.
{"formula": "Ba4As3", "space_group": "I-43d", "property": "orbital make-up of the electronic states", "method": {"name": "r²SCAN+rVV10, with Löwdin's projections of the states", "program": "our DFT code", "known_error": "In our tests on 61 crystals, our DFT code and VASP agreed within 0.05 eV on a centre and 1 point on a share nine times in ten, but another choice of orbitals often changes a share by 10 to 60% of itself, and typically moves a centre by 0.1 eV, or by 0.3 for an early metal's d and 0.7 for a metal's p."}, "notes": ["Our DFT code projects the states on free atoms' orbitals, made orthogonal by Löwdin's method, and our own script averages over energy, so counts and shares are approximate.", "A shell's centre is the mean energy of the middle 80% of its filled states, over all its element's atoms, and its marks are the means around their 10% and 90% points. Its count includes its share of the bonds, so a formally empty shell has one too.", "Energies are from the Fermi level, and states are counted down to −17 eV. A shell may have gaps between its marks, so its centre is a mean and needn't be a level. Weight in a distant band can pull a mark far out, and the centre too.", "Densities of states are of both spins, and are converged to about 5%, except beside narrow peaks and in dips. Those at the Fermi level are averaged over about 0.1 eV, so beside a steep edge they take in its tail.", "The rest of the states lies in shells that aren't named, such as most elements' outer s, or in no orbital, as between the atoms. Most metals' empty p shells aren't projected on, so their neighbours' counts and shares take in part of that weight.", "The empty d shell of Ba is projected on for the shares, and not for the counts.", "The d shell of Ba is wide enough to take in part of the neighbours' states, so its weight at the Fermi level can be too high.", "These states are calculated without spin–orbit coupling, which would split Ba 5p."], "caution": "The crystal's structure or ground state is in some doubt; see the notes after the results.", "values": {"filled_shells": {"Ba 5p": {"electrons_per_atom": 6.0, "centre_eV": -12.87, "lower_mark_eV": -13.3, "upper_mark_eV": -12.4}, "As 4s": {"electrons_per_atom": 1.8, "centre_eV": -8.77, "lower_mark_eV": -9.8, "upper_mark_eV": -8.6}, "As 4p": {"electrons_per_atom": 4.8, "centre_eV": -0.74, "lower_mark_eV": -1.5, "upper_mark_eV": -0.2}}, "states_at_the_fermi_level_per_eV_per_atom": 1.16, "mean_states_per_eV_per_atom_in_ranges_from_the_fermi_level": {"−1.5 to 0 eV": 1.43, "−0.3 to 0 eV": 1.52, "0 to 0.3 eV": 0.47, "0 to 1.5 eV": 0.097}, "shares_at_the_fermi_level_percent": {"As 4p": 78, "Ba 5d": 17, "the rest": 5}, "states_at_the_fermi_level_per_eV_per_atom_of_its_element": {"Ba 5d": 0.34, "As 4s": 0.009, "As 4p": 2.12}}, "structure": {"cell": {"a": 9.913}, "sites": [["Ba", "16c", 0.0712, 0.0712, 0.0712], ["As", "12a", 0.375, 0, 0.25]], "relaxed_in": "r²SCAN+rVV10", "starting_structure": "a calculated one from the Materials Project"}, "ground_state": {"method": "r²SCAN+rVV10", "program": "our DFT code", "energy_above_hull_meV_per_atom": 42, "magnetic_order": "ferromagnetic", "kind_of_order_is_decided_in_this_method": false}, "notes_on_the_results": {"notes": ["Within 1.5 eV of the Fermi level the density of states, per eV and atom and averaged over about 0.1 eV, is highest (2.12) at −0.80 eV. It stays above half of that from −1.03 to +0.03 eV. Within 1.5 eV of the Fermi level it is lowest (0.000) at +1.10 eV.", "The remaining notes are on the crystal's structure and ground state.", "DFT often gives a metal weak moments that the real one lacks, so this one's may not be real."]}, "run_times": {"this_property": ["Our DFT code, r²SCAN+rVV10 single point with density of states, 2 runs (14 atoms, 5×5×5 k-mesh, 10×10×10 k-mesh for the density of states, spin-polarised): 93 s to 2.2 min each on 16 vCPUs.", "Of these, the runs added for the analysis of the shells (methods run: r²SCAN+rVV10) used 35 vCPU-minutes.", "Of these, the runs added for the analysis of the Fermi level (methods run: r²SCAN+rVV10) used 25 vCPU-minutes.", "A calculation may also rest on runs that weren't added for it."]}}